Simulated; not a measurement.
{"material": "amorphous Si₅₆La₃₀Ti₁₄ oxide", "nominal_atomic_percent": {"La": 10.53, "O": 64.91, "Si": 19.65, "Ti": 4.91}, "how_its_cells_were_made": "The learned potential PET-MAD-S 1.6 cooled 6 melts of about 98 atoms (starting temperature 3700 to 4400 K) at 81 to 97 K/ps, with its pressure corrected to DFT's, to 45% of their starting temperature, and then to 300 K in a few ps. VASP, in r²SCAN+rVV10 without spin, then relaxed each glass's atoms and volume at 0 K. Springs kept the hot anions from pairing. So fast a quench leaves more disorder than a real glass has, and the composition may really crystallise or unmix.", "cell": "Number 3 of 6. One cell's values scatter about the glass's.", "atoms_in_the_cell": {"La": 10, "O": 63, "Si": 19, "Ti": 5}, "structure": {"method": "A learned potential's quench, last relaxed in r²SCAN+rVV10 by our DFT code.", "cubic_cell_side_angstrom": 10.919, "positions_angstrom": {"La": [[10.47, 6.14, 5.94], [3.66, 1.32, 2.17], [9.09, 6.8, 2.71], [7.68, 3.22, 4.7], [4.36, 0.04, 8.47], [6.64, 7.33, 10.16], [0.16, 10.03, 8.1], [6.56, 6.6, 5.64], [2.74, 8.62, 0.32], [7.68, 3.12, 10.9]], "O": [[2.25, 5.59, 1.16], [9.26, 9.23, 3.48], [10.56, 6.24, 1.07], [6.89, 2.22, 6.87], [3.36, 5.65, 5.17], [5.61, 1.74, 3.28], [0.98, 1.45, 9.27], [0.14, 3.1, 2.34], [7.35, 6.02, 1.13], [10.67, 10.78, 5.03], [6.6, 0.54, 1.08], [0.07, 7.69, 7.8], [7.98, 2.39, 2.44], [9.68, 2.05, 0.29], [9.78, 1.25, 7.01], [3.73, 10.02, 6.53], [8.68, 7.02, 5.1], [6.94, 7.98, 7.73], [8.54, 2.79, 8.65], [7.87, 9.17, 0.07], [8.8, 9.99, 7.76], [2.6, 3.68, 8.87], [4.42, 5.19, 10.37], [2.74, 1.01, 4.24], [0.34, 7.18, 3.9], [4.81, 7.86, 0.71], [8.38, 4.78, 6.7], [2.99, 0.12, 10.57], [3.57, 3.08, 0.35], [2.34, 8.6, 8.74], [7.49, 0.1, 3.64], [9.58, 4.67, 3.95], [10.58, 2.54, 4.87], [7.1, 5.3, 3.59], [6.83, 8.4, 3.04], [4.24, 9.91, 2.18], [8.17, 5.16, 9.4], [0.59, 10.07, 10.37], [5.7, 4.04, 5.51], [7.41, 9.24, 5.51], [10.15, 0.6, 2.55], [6.53, 10.74, 7.44], [1.3, 6.64, 9.98], [7.57, 0.74, 9.71], [0.57, 4.14, 10.62], [1.19, 1.26, 1.05], [4.13, 1.67, 6.67], [2.8, 7.8, 2.66], [5.82, 3.95, 1.48], [10.54, 4.32, 8.03], [3.36, 3.83, 3.02], [4.79, 8.32, 4.57], [5.63, 9.87, 10.0], [1.42, 1.21, 6.51], [0.94, 9.53, 3.0], [4.55, 4.96, 7.53], [2.05, 6.1, 7.47], [4.17, 7.44, 6.81], [2.18, 8.43, 5.19], [2.7, 3.27, 5.6], [1.16, 4.66, 4.23], [5.13, 2.83, 9.04], [4.89, 6.05, 2.41]], "Si": [[10.85, 3.74, 3.78], [2.82, 1.64, 5.68], [1.42, 0.52, 10.55], [6.33, 5.32, 2.18], [3.72, 8.65, 5.73], [7.67, 9.46, 3.93], [10.51, 10.28, 3.48], [1.6, 8.14, 3.68], [10.84, 1.27, 5.82], [0.87, 5.63, 0.31], [3.99, 3.73, 9.8], [10.61, 1.78, 1.52], [8.84, 4.34, 8.19], [6.97, 10.46, 10.7], [6.91, 1.18, 2.56], [2.76, 4.35, 4.41], [1.47, 7.26, 8.49], [3.53, 5.94, 6.78], [7.41, 9.4, 7.14]], "Ti": [[8.01, 1.09, 7.92], [0.85, 3.33, 9.08], [4.8, 8.31, 2.59], [5.27, 3.16, 6.98], [3.88, 4.77, 1.35]]}}, "density": {"method": "The volume that VASP's r²SCAN+rVV10 gave after the learned potential's quench.", "known_error": "It was 4% from the measured density (root mean square) in 45 oxide glasses and dense films.", "g_per_cm3": 4.04}, "thermal_conductivity": {"method": "Calculated by the harmonic theory of Allen and Feldman, in r²SCAN+rVV10 without spin, by our plane-wave PAW DFT code. That relaxed the cell's atoms again at its volume, to 0.003 eV/Å, and found its force constants by perturbation theory, at 500 eV and Γ. They were interpolated to 4×4×4 wavevectors, with the long-ranged forces of the Born charges. A mode's diffusivity sums its couplings to the others by the heat flux, and we gave that sum's delta function a Gaussian's standard deviation of 1.3 meV, which is four spacings of the lower half of the modes. The modes have Bose–Einstein statistics, and the structure is frozen at every temperature. Anharmonicity, the long free paths of sound waves, any electrons' heat and a film's interfaces are left out.", "known_error": "It usually reads low, and it failed its check on films. For about 55 bulk oxide glasses at room temperature, it gave a median 0.8 of the measured value, and 0.65 to 1.1 for eight in ten. About a quarter of those were measured as diffusivities, which we multiplied by our own heat capacities. For 19 oxide and nitride films the median was 0.8 too, but that range was 0.5 to 1.6, and it predicted the changes between one laboratory's films no better than assuming none. In–Zn and In–Ga–Zn oxides read 0.45 to 0.75, and no oxide of Hf or Zr could be checked. Other temperatures are nearly unchecked, and the cold values can be much lower still, as Si₃N₄'s was at 100 K.", "cautions": ["Some of these results are doubtful; see the notes after them."], "at_300_k_w_per_m_k": 0.761, "along_x_y_and_z_at_300_k_w_per_m_k": [0.719, 0.716, 0.847], "by_temperature_w_per_m_k": {"100 K": 0.397, "150 K": 0.539, "200 K": 0.638, "250 K": 0.709, "300 K": 0.761, "400 K": 0.831, "500 K": 0.873, "600 K": 0.901}, "notes_on_the_results": {"cautions": ["In this cell, some interpolated modes away from Γ are imaginary, and are left out."]}}, "dielectric_response": {"method": "Perturbation theory in r²SCAN+rVV10 by our DFT code, on a shifted 2×2×2 mesh, with the ions' part from the harmonic modes at Γ. One soft mode can dominate that part in a cell.", "known_error": "These weren't themselves checked against measurements. In 356 oxide cells both constants were a median 2% above those of a method in VASP, whose static constant erred by about 25% against measured oxides. That one was 1.6 to 1.8 times too high for five of nine films with much La or Zr, and only 0.4 to 0.6 of the four highest measured constants, those of Nb₂O₅, SrTa₂O₆, LaLuO₃ and a bismuth borate.", "electronic_dielectric_constant": 3.3, "static_dielectric_constant": 14.5, "mean_born_charges_e": {"La": 4.09, "O": -2.02, "Si": 3.39, "Ti": 4.38}}, "run_times": ["r²SCAN+rVV10 relaxation, perturbation theory with a field and Allen–Feldman sums in our DFT code (97 atoms): 406 s on 16 vCPUs (AMD EPYC)."]}